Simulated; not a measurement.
{"formula": "CaSn5Se6", "space_group": "C2/m", "property": "band gap under pressure", "method": {"name": "r²SCAN+rVV10, from cells of slightly less and more volume with the shape and atoms relaxed, at 0 K", "program": "dft", "known_error": "In our tests of r²SCAN on nine mostly stiff crystals without moments, the gap's dE/d ln V was on average 1.0 eV from the measured one and its dE/dP 7 meV per GPa, though a soft crystal's error per GPa can be many times that."}, "notes": ["The slopes leave out spin–orbit coupling, which can change them."], "caution": "The crystal's structure or ground state is in some doubt; see the notes after the results.", "structure": {"cell": {"a": 7.338, "b": 12.709, "c": 7.345, "beta": 109.46}, "sites": [["Ca", "2a", 0, 0, 0], ["Sn", "2d", 0, 0.5, 0.5], ["Sn", "4g", 0, 0.3305, 0], ["Sn", "4h", 0, 0.1631, 0.5], ["Se", "4i", 0.2458, 0, 0.7501], ["Se", "8j", 0.2461, 0.1648, 0.2457]], "relaxed_in": "r²SCAN+rVV10", "starting_structure": "a calculated one from the Alexandria database"}, "values": {"gap_slope_with_pressure_meV_per_GPa": -64.0, "gap_slope_with_log_volume_eV": 3.47, "least_direct_gap_slope_with_log_volume_eV": 3.47, "hydrostatic_bulk_modulus_GPa": 54.2}, "ground_state": {"method": "r²SCAN+rVV10", "program": "dft", "energy_above_hull_meV_per_atom": 54, "band_gap_eV": 0.24, "band_gap_with_spin_orbit_eV": 0.19, "magnetic_order": "none"}, "notes_on_the_results": {"notes": ["With 1% less and more volume (steps of 0.01 in ln V), and the shape and atoms relaxed, the pressure changes by +0.55 and −0.53 GPa, which is a bulk modulus of 54.2 GPa. Each 1% of volume changes a by 0.33%, b by 0.34% and c by 0.33%, and the angles too.", "The r²SCAN+rVV10 gap changes by −35 meV when squeezed and by +34 meV when stretched, so dE/d ln V is 3.47 eV and dE/dP is −64.0 meV per GPa.", "The gap stays direct, so the least direct gap has nearly the same slope.", "The remaining notes are on the crystal's structure and ground state.", "In r²SCAN+rVV10, a gap as narrow as this crystal's is often half the real one, or less."]}, "run_times": {"this_property": ["r²SCAN+rVV10 relaxation in a fixed cell, 7 runs (12 atoms, 5×5×5 k-mesh): from 7 s (1 step) to 15 s (4 steps) on 16 vCPUs (AMD EPYC), summing to 78 s.", "r²SCAN+rVV10 single point with band energies, 3 runs (12 atoms, 84 k-points, bands at 130 k-points): 11 to 18 s each on 16 vCPUs (AMD EPYC), summing to 42 s.", "Together these used 32 vCPU-minutes."]}}